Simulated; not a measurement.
{"series": "Core levels after a step on Si₀.₅Ge₀.₅(100), with OH on each dimer's Si and H on its Ge, on alternate sides of the row: TiL₄ binds at O–H and loses L as HL", "what_changes": "the ligand L", "about": "These values are gathered from the members' own records, and the series may have further members that aren't given here. A pair of members is compared in the methods that have both. The methods disagree on it if two put it in opposite orders, each by more than any stated margin, and it's otherwise too close to tell if one is within that margin. Signs are counted likewise. A percentage is null where the mean size is within the margin. Agreement between methods doesn't show that they're right.", "quantities": [{"quantity": "Ti 2p3/2 binding energy from the clean face's vacuum level, in eV", "methods_and_checks": ["Plane-wave PAW DFT in VASP 6.6.1, as the difference of total energies with and without a core hole, corrected on a surface for the hole's periodic images. Each functional takes the same structure, which r²SCAN+rVV10 in our DFT code relaxed, mostly from a learned potential's proposal. Each element's binding energies are tied to one measured line, so the functionals' agreement on their size shows little, and it's their changes between members that test them. The runs have a frozen core, and on our test molecules r²SCAN's 2p shifts of Al, Si, P and S were on average 6 to 7% larger than all-electron PySCF's, by up to 0.6 eV, and some metals' were off by as large a share or more. A small shift whose initial- and final-state parts nearly cancel can be off by a larger one. A member with unlike atoms of an element gives the sort that its note names. Unless the quantity names an element, that atom can be of another element from one member to the next, as the one that binds comes first. Outside metals each face has its own zero, its vacuum level, so a change of binding energy between faces includes that of their potentials, and spectra wouldn't show it as it stands. Members can differ in their site and coverage, and their own records have the known errors."], "members": [{"member": "Cl", "note": "2p3/2 of Ti in Cl3Ti, bonded to 3 Cl, and to O of the surface; its own record has a doubt; its sort is unchecked against measurements. Its energy was slow to settle, probably as electrons drifted into a level that the hole pulls down, so every functional's value may include some or all of that transfer.", "HSE06": 461.45, "PBEsol": 461.0}, {"member": "NMe₂", "note": "2p3/2 of Ti in C6H18N3Ti, bonded to 3 N, and to O of the surface; its own record has a doubt; its sort is unchecked against measurements. Its energy was slow to settle, probably as electrons drifted into a level that the hole pulls down, so every functional's value may include some or all of that transfer.", "HSE06": 460.14, "PBEsol": 459.82}]}]}